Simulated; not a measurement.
{"formula": "Ca3CoMnO6", "space_group": "C2/c", "property": "electric field gradients and quadrupole couplings", "method": {"name": "r²SCAN+U (U = 2.3 eV on Co and 1.7 eV on Mn)", "program": "dft", "known_error": "In our tests on 74 crystals, none a known magnet or with a U, 83 quadrupole couplings lay typically 10% from the measured ones, but small ones can be far off, and in four salts with nearly degenerate d orbitals Fe's Mössbauer splittings were mostly 1.6 to 3 times too large."}, "notes": ["The gradients are for atoms at rest. Vzz is the tensor's principal value of largest size. A coupling is the size of eQVzz/h, for the isotope's tabulated quadrupole moment Q (Stone, IAEA, INDC(NDS)-0833, 2021). A site's number counts its element's sites in the structure's order.", "The gradients are those of the magnetic state, whose order, uneven filling of the orbitals or slight distortion can give a site a gradient or an asymmetry that the structure's symmetry forbids. Where it makes a site's atoms differ, the largest is given. An NQR line leaves out the hyperfine field of that order, which would split it.", "The remaining notes are on the crystal's structure and ground state.", "In our tests on oxides, the gap in r²SCAN with a U missed measured ones by 0.5 eV on average, and was about as often too wide as too narrow.", "r²SCAN+U can choose the wrong magnetic order, or give one to a crystal that really has none.", "With a U, an order of the d orbitals can distort a crystal far more than it really does."], "caution": "Some of these results are doubtful; see the notes after them.", "values": {"sites": {"Ca1": {"Vzz_1e21_V_per_m2": -1.63, "asymmetry": 0.72, "isotope": "43Ca", "quadrupole_coupling_size_MHz": 1.61, "highest_NQR_line_MHz": 0.325}, "Ca2": {"Vzz_1e21_V_per_m2": -1.47, "asymmetry": 0.92, "isotope": "43Ca", "quadrupole_coupling_size_MHz": 1.45, "highest_NQR_line_MHz": 0.283}, "Co": {"Vzz_1e21_V_per_m2": -6.63, "asymmetry": 0.04, "Vzz_axis": "at 59° to its shortest bond (to O)", "isotope": "59Co", "quadrupole_coupling_size_MHz": 67.3, "highest_NQR_line_MHz": 14.4}, "Mn": {"Vzz_1e21_V_per_m2": -0.66, "asymmetry": 0.99, "isotope": "55Mn", "quadrupole_coupling_size_MHz": 5.25, "highest_NQR_line_MHz": 1.39}, "O1": {"Vzz_1e21_V_per_m2": 4.34, "asymmetry": 0.84, "isotope": "17O", "quadrupole_coupling_size_MHz": 2.69, "highest_NQR_line_MHz": 0.73}, "O2": {"Vzz_1e21_V_per_m2": 4.63, "asymmetry": 0.9, "isotope": "17O", "quadrupole_coupling_size_MHz": 2.87, "highest_NQR_line_MHz": 0.771}, "O3": {"Vzz_1e21_V_per_m2": 4.55, "asymmetry": 0.83, "isotope": "17O", "quadrupole_coupling_size_MHz": 2.82, "highest_NQR_line_MHz": 0.767}}}, "structure": {"cell": {"a": 8.809, "b": 9.118, "c": 6.32, "beta": 92.64}, "sites": [["Ca", "4e", 0, 0.1107, 0.25], ["Ca", "8f", 0.1829, 0.43, 0.3877], ["Co", "4e", 0, 0.7454, 0.25], ["Mn", "4c", 0.25, 0.25, 0], ["O", "8f", 0.0644, 0.3508, 0.0434], ["O", "8f", 0.1309, 0.0844, 0.9156], ["O", "8f", 0.2333, 0.3142, 0.7137]], "relaxed_in": "r²SCAN+U (U = 2.3 eV on Co and 1.7 eV on Mn)", "starting_structure": "a measured one from the Crystallography Open Database"}, "ground_state": {"method": "r²SCAN+U", "program": "dft", "energy_above_hull_meV_per_atom": 0, "magnetic_order": "ferrimagnetic"}, "notes_on_the_results": {"notes": ["By Löwdin's projections, Co's d orbitals hold 7.26 electrons, and dxy + dx²−y² − (dxz + dyz)/2 − dz² is −0.13, with z along the axis of Vzz. These counts move charge from anions to cations, so they compare only between sites with like neighbours, and to about 0.03 electron. A positive imbalance makes Vzz more positive, but uneven p orbitals, which aren't counted, often outweigh it.", "Where the asymmetry is near 1, Vzz's sign and axis say little.", "The remaining notes are on the crystal's structure and ground state.", "The crystal's relaxation began in space group R-3c with 22 atoms in the primitive cell, and didn't keep that symmetry.", "The electrons with a U may settle in several states, and this is the lowest that a search found in this cell."]}, "run_times": {"this_property": ["r²SCAN+U single point with electric field gradients (22 atoms, 144 k-points, spin-polarised): 45 s on 16 vCPUs (AMD EPYC).", "r²SCAN+U single point (22 atoms, 144 k-points, spin-polarised): 59 s on 16 vCPUs (AMD EPYC).", "Together these used 28 vCPU-minutes."]}}